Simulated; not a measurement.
{"series": "On α-AlF₃(01-12) at its sixfold site, one Al atom takes one Br after another", "what_changes": "their number", "about": "These values are gathered from the members' own records, and the series may have further members that aren't given here. A pair of members is compared in the methods that have both. The methods disagree on it if two put it in opposite orders, each by more than any stated margin, and it's otherwise too close to tell if one is within that margin. Signs are counted likewise. A percentage is null where the mean size is within the margin. Agreement between methods doesn't show that they're right.", "quantities": [{"quantity": "the energy to take up the last ligand from its acid, in eV", "methods_and_checks": ["A model of a step in thermal atomic layer etching. Materials and reagents are varied systematically, so this pair needn't be a known or workable etch. Each value is the energy of its equation's right side less the left, so a large positive one is a very unfavourable step. What isn't in square brackets is a gas. Each gas is the one written molecule, though some would condense or form dimers, as those of Al and Ga do strongly. Plane-wave PAW DFT, with no zero-point terms. Learned potentials proposed the structures, r²SCAN+rVV10 converged them, and any other method is a single point on those. RPBE has no dispersion term, so can put a state that dispersion binds, as it does a large adsorbed molecule, far too high. This sort missed our check against the temperatures at which chlorosilanes and TiCl₄ begin to etch fluoride powders, which tests only an order. Over 17 cases, the energy of an atom's whole removal from one flat face in r²SCAN+rVV10 put 28 of 38 like pairs (74%) in the measured order, where the mark was 75% and chance gives 50%. Those cases rest on seven slabs, and no other ligand or sort of surface was tested. With two or more ligands on the atom, one search alone can miss a far lower form. "], "members": [{"member": "1", "note": "[surface] + HBr → [Al with 1 Br] + HF.", "r²SCAN+rVV10": 0.38, "HSE06-D3(BJ)": 0.24, "rev-vdW-DF2": 0.38, "RPBE": 0.48, "ωB97M-V": 0.33}, {"member": "2", "note": "[Al with 1 Br] + HBr → [Al with 2 Br] + HF. By a learned potential, the surface with 2 Br on its Al atom and 2 F fewer is metastable by about 0.7 eV.", "r²SCAN+rVV10": 0.9, "HSE06-D3(BJ)": 0.76, "rev-vdW-DF2": 0.9, "RPBE": 1.23, "ωB97M-V": 0.86}, {"member": "3", "note": "[Al with 2 Br] + HBr → [Al with 3 Br] + HF. With 3 Br, 1 Br lies under the surface, and no way there was calculated. So that state's energy isn't that of binding on top. By a learned potential, the surface with 3 Br on its Al atom and 3 F fewer is metastable by about 1.5 eV.", "r²SCAN+rVV10": 1.9, "HSE06-D3(BJ)": 1.53, "rev-vdW-DF2": 1.68, "RPBE": 1.52, "ωB97M-V": 1.75}], "agreement": {"margin": 0.03, "all methods but RPBE": {"on_each_member's_sign": {"agree": 3, "disagree": 0}, "on_each_pair's_order": {"agree": 3, "disagree": 0}}, "all methods": {"on_each_member's_sign": {"agree": 3, "disagree": 0}, "on_each_pair's_order": {"agree": 3, "disagree": 0}}, "HSE06-D3(BJ) against r²SCAN+rVV10": {"on_each_member's_sign": {"agree": 3, "disagree": 0}, "on_each_pair's_order": {"agree": 3, "disagree": 0}, "mean_difference": -0.217, "mean_absolute_difference_as_percent_of_the_mean_size": 20.4, "mean_absolute_difference_in_changes_between_members_as_percent_of_their_mean_size": 15.1}, "rev-vdW-DF2 against r²SCAN+rVV10": {"on_each_member's_sign": {"agree": 3, "disagree": 0}, "on_each_pair's_order": {"agree": 3, "disagree": 0}, "mean_difference": -0.0733, "mean_absolute_difference_as_percent_of_the_mean_size": 6.9, "mean_absolute_difference_in_changes_between_members_as_percent_of_their_mean_size": 14.5}, "ωB97M-V against r²SCAN+rVV10": {"on_each_member's_sign": {"agree": 3, "disagree": 0}, "on_each_pair's_order": {"agree": 3, "disagree": 0}, "mean_difference": -0.08, "mean_absolute_difference_as_percent_of_the_mean_size": 7.5, "mean_absolute_difference_in_changes_between_members_as_percent_of_their_mean_size": 7.2}, "RPBE against r²SCAN+rVV10": {"on_each_member's_sign": {"agree": 3, "disagree": 0}, "on_each_pair's_order": {"agree": 3, "disagree": 0}, "mean_difference": 0.0167, "mean_absolute_difference_as_percent_of_the_mean_size": 25.5, "mean_absolute_difference_in_changes_between_members_as_percent_of_their_mean_size": 46.7}}}, {"quantity": "the energy for the atom to leave with its ligands, in eV", "methods_and_checks": ["A model of a step in thermal atomic layer etching. Materials and reagents are varied systematically, so this pair needn't be a known or workable etch. Each value is the energy of its equation's right side less the left, so a large positive one is a very unfavourable step. What isn't in square brackets is a gas. Each gas is the one written molecule, though some would condense or form dimers, as those of Al and Ga do strongly. Plane-wave PAW DFT, with no zero-point terms. Learned potentials proposed the structures, r²SCAN+rVV10 converged them, and any other method is a single point on those. RPBE has no dispersion term, so can put a state that dispersion binds, as it does a large adsorbed molecule, far too high. This sort missed our check against the temperatures at which chlorosilanes and TiCl₄ begin to etch fluoride powders, which tests only an order. Over 17 cases, the energy of an atom's whole removal from one flat face in r²SCAN+rVV10 put 28 of 38 like pairs (74%) in the measured order, where the mark was 75% and chance gives 50%. Those cases rest on seven slabs, and no other ligand or sort of surface was tested. With two or more ligands on the atom, one search alone can miss a far lower form. "], "members": [{"member": "1", "note": "[Al with 1 Br] → [vacancy] + AlF₂Br. In r²SCAN+rVV10 the vacancy can heal by 0.8 eV.", "r²SCAN+rVV10": 5.59, "HSE06-D3(BJ)": 5.2, "rev-vdW-DF2": 4.67, "RPBE": 3.03, "ωB97M-V": 5.41}, {"member": "2", "note": "[Al with 2 Br] → [vacancy] + AlFBr₂. By a learned potential, the surface with 2 Br on its Al atom and 2 F fewer is metastable by about 0.7 eV. In r²SCAN+rVV10 the vacancy can heal by 0.8 eV.", "r²SCAN+rVV10": 4.92, "HSE06-D3(BJ)": 4.57, "rev-vdW-DF2": 4.02, "RPBE": 2.0, "ωB97M-V": 4.77}, {"member": "3", "note": "[Al with 3 Br] → [vacancy] + AlBr₃. With 3 Br, 1 Br lies under the surface, and no way there was calculated. So that state's energy isn't that of binding on top. By a learned potential, the surface with 3 Br on its Al atom and 3 F fewer is metastable by about 1.5 eV. In r²SCAN+rVV10 the vacancy can heal by 0.8 eV.", "r²SCAN+rVV10": 3.24, "HSE06-D3(BJ)": 3.16, "rev-vdW-DF2": 2.58, "RPBE": 0.69, "ωB97M-V": 3.25}], "agreement": {"margin": 0.03, "all methods but RPBE": {"on_each_member's_sign": {"agree": 3, "disagree": 0}, "on_each_pair's_order": {"agree": 3, "disagree": 0}}, "all methods": {"on_each_member's_sign": {"agree": 3, "disagree": 0}, "on_each_pair's_order": {"agree": 3, "disagree": 0}}, "HSE06-D3(BJ) against r²SCAN+rVV10": {"on_each_member's_sign": {"agree": 3, "disagree": 0}, "on_each_pair's_order": {"agree": 3, "disagree": 0}, "mean_difference": -0.273, "mean_absolute_difference_as_percent_of_the_mean_size": 6.0, "mean_absolute_difference_in_changes_between_members_as_percent_of_their_mean_size": 13.2}, "rev-vdW-DF2 against r²SCAN+rVV10": {"on_each_member's_sign": {"agree": 3, "disagree": 0}, "on_each_pair's_order": {"agree": 3, "disagree": 0}, "mean_difference": -0.827, "mean_absolute_difference_as_percent_of_the_mean_size": 18.0, "mean_absolute_difference_in_changes_between_members_as_percent_of_their_mean_size": 11.1}, "ωB97M-V against r²SCAN+rVV10": {"on_each_member's_sign": {"agree": 3, "disagree": 0}, "on_each_pair's_order": {"agree": 3, "disagree": 0}, "mean_difference": -0.107, "mean_absolute_difference_as_percent_of_the_mean_size": 2.5, "mean_absolute_difference_in_changes_between_members_as_percent_of_their_mean_size": 8.1}, "RPBE against r²SCAN+rVV10": {"on_each_member's_sign": {"agree": 3, "disagree": 0}, "on_each_pair's_order": {"agree": 3, "disagree": 0}, "mean_difference": -2.68, "mean_absolute_difference_as_percent_of_the_mean_size": 58.4, "mean_absolute_difference_in_changes_between_members_as_percent_of_their_mean_size": 15.7}}}, {"quantity": "the energy of the whole removal from this site, in eV", "methods_and_checks": ["A model of a step in thermal atomic layer etching. Materials and reagents are varied systematically, so this pair needn't be a known or workable etch. Each value is the energy of its equation's right side less the left, so a large positive one is a very unfavourable step. What isn't in square brackets is a gas. Each gas is the one written molecule, though some would condense or form dimers, as those of Al and Ga do strongly. Plane-wave PAW DFT, with no zero-point terms. Learned potentials proposed the structures, r²SCAN+rVV10 converged them, and any other method is a single point on those. RPBE has no dispersion term, so can put a state that dispersion binds, as it does a large adsorbed molecule, far too high. This sort missed our check against the temperatures at which chlorosilanes and TiCl₄ begin to etch fluoride powders, which tests only an order. Over 17 cases, the energy of an atom's whole removal from one flat face in r²SCAN+rVV10 put 28 of 38 like pairs (74%) in the measured order, where the mark was 75% and chance gives 50%. Those cases rest on seven slabs, and no other ligand or sort of surface was tested. With two or more ligands on the atom, one search alone can miss a far lower form. "], "members": [{"member": "1", "note": "[surface] + HBr → [vacancy] + AlF₂Br + HF. In r²SCAN+rVV10 the vacancy can heal by 0.8 eV.", "r²SCAN+rVV10": 5.98, "HSE06-D3(BJ)": 5.44, "rev-vdW-DF2": 5.06, "RPBE": 3.51, "ωB97M-V": 5.74}, {"member": "2", "note": "[surface] + 2 HBr → [vacancy] + AlFBr₂ + 2 HF. In r²SCAN+rVV10 the vacancy can heal by 0.8 eV.", "r²SCAN+rVV10": 6.2, "HSE06-D3(BJ)": 5.57, "rev-vdW-DF2": 5.3, "RPBE": 3.71, "ωB97M-V": 5.96}, {"member": "3", "note": "[surface] + 3 HBr → [vacancy] + AlBr₃ + 3 HF. In r²SCAN+rVV10 the vacancy can heal by 0.8 eV.", "r²SCAN+rVV10": 6.43, "HSE06-D3(BJ)": 5.69, "rev-vdW-DF2": 5.54, "RPBE": 3.91, "ωB97M-V": 6.18}], "agreement": {"margin": 0.03, "all methods but RPBE": {"on_each_member's_sign": {"agree": 3, "disagree": 0}, "on_each_pair's_order": {"agree": 3, "disagree": 0}}, "all methods": {"on_each_member's_sign": {"agree": 3, "disagree": 0}, "on_each_pair's_order": {"agree": 3, "disagree": 0}}, "HSE06-D3(BJ) against r²SCAN+rVV10": {"on_each_member's_sign": {"agree": 3, "disagree": 0}, "on_each_pair's_order": {"agree": 3, "disagree": 0}, "mean_difference": -0.637, "mean_absolute_difference_as_percent_of_the_mean_size": 10.3, "mean_absolute_difference_in_changes_between_members_as_percent_of_their_mean_size": 44.4}, "rev-vdW-DF2 against r²SCAN+rVV10": {"on_each_member's_sign": {"agree": 3, "disagree": 0}, "on_each_pair's_order": {"agree": 3, "disagree": 0}, "mean_difference": -0.903, "mean_absolute_difference_as_percent_of_the_mean_size": 14.6, "mean_absolute_difference_in_changes_between_members_as_percent_of_their_mean_size": 6.7}, "ωB97M-V against r²SCAN+rVV10": {"on_each_member's_sign": {"agree": 3, "disagree": 0}, "on_each_pair's_order": {"agree": 3, "disagree": 0}, "mean_difference": -0.243, "mean_absolute_difference_as_percent_of_the_mean_size": 3.9, "mean_absolute_difference_in_changes_between_members_as_percent_of_their_mean_size": 2.2}, "RPBE against r²SCAN+rVV10": {"on_each_member's_sign": {"agree": 3, "disagree": 0}, "on_each_pair's_order": {"agree": 3, "disagree": 0}, "mean_difference": -2.49, "mean_absolute_difference_as_percent_of_the_mean_size": 40.2, "mean_absolute_difference_in_changes_between_members_as_percent_of_their_mean_size": 11.1}}}, {"quantity": "the energy of the whole removal from the bulk crystal, in eV", "methods_and_checks": ["A model of a step in thermal atomic layer etching. Materials and reagents are varied systematically, so this pair needn't be a known or workable etch. Each value is the energy of its equation's right side less the left, so a large positive one is a very unfavourable step. What isn't in square brackets is a gas. Each gas is the one written molecule, though some would condense or form dimers, as those of Al and Ga do strongly. Plane-wave PAW DFT, with no zero-point terms. Learned potentials proposed the structures, r²SCAN+rVV10 converged them, and any other method is a single point on those. RPBE has no dispersion term, so can put a state that dispersion binds, as it does a large adsorbed molecule, far too high. This sort missed our check against the temperatures at which chlorosilanes and TiCl₄ begin to etch fluoride powders, which tests only an order. Over 17 cases, the energy of an atom's whole removal from one flat face in r²SCAN+rVV10 put 28 of 38 like pairs (74%) in the measured order, where the mark was 75% and chance gives 50%. Those cases rest on seven slabs, and no other ligand or sort of surface was tested. With two or more ligands on the atom, one search alone can miss a far lower form. "], "members": [{"member": "1", "note": "[Al's share of the crystal] + HBr → AlF₂Br + HF.", "r²SCAN+rVV10": 3.65, "HSE06-D3(BJ)": 3.28, "rev-vdW-DF2": 3.07, "RPBE": 2.0, "ωB97M-V": 3.47}, {"member": "2", "note": "[Al's share of the crystal] + 2 HBr → AlFBr₂ + 2 HF.", "r²SCAN+rVV10": 3.87, "HSE06-D3(BJ)": 3.41, "rev-vdW-DF2": 3.32, "RPBE": 2.2, "ωB97M-V": 3.69}, {"member": "3", "note": "[Al's share of the crystal] + 3 HBr → AlBr₃ + 3 HF.", "r²SCAN+rVV10": 4.1, "HSE06-D3(BJ)": 3.52, "rev-vdW-DF2": 3.56, "RPBE": 2.4, "ωB97M-V": 3.91}], "agreement": {"margin": 0.03, "all methods but RPBE": {"on_each_member's_sign": {"agree": 3, "disagree": 0}, "on_each_pair's_order": {"agree": 3, "disagree": 0}}, "all methods": {"on_each_member's_sign": {"agree": 3, "disagree": 0}, "on_each_pair's_order": {"agree": 3, "disagree": 0}}, "HSE06-D3(BJ) against r²SCAN+rVV10": {"on_each_member's_sign": {"agree": 3, "disagree": 0}, "on_each_pair's_order": {"agree": 3, "disagree": 0}, "mean_difference": -0.47, "mean_absolute_difference_as_percent_of_the_mean_size": 12.1, "mean_absolute_difference_in_changes_between_members_as_percent_of_their_mean_size": 46.7}, "rev-vdW-DF2 against r²SCAN+rVV10": {"on_each_member's_sign": {"agree": 3, "disagree": 0}, "on_each_pair's_order": {"agree": 3, "disagree": 0}, "mean_difference": -0.557, "mean_absolute_difference_as_percent_of_the_mean_size": 14.4, "mean_absolute_difference_in_changes_between_members_as_percent_of_their_mean_size": 8.9}, "ωB97M-V against r²SCAN+rVV10": {"on_each_member's_sign": {"agree": 3, "disagree": 0}, "on_each_pair's_order": {"agree": 3, "disagree": 0}, "mean_difference": -0.183, "mean_absolute_difference_as_percent_of_the_mean_size": 4.7, "mean_absolute_difference_in_changes_between_members_as_percent_of_their_mean_size": 2.2}, "RPBE against r²SCAN+rVV10": {"on_each_member's_sign": {"agree": 3, "disagree": 0}, "on_each_pair's_order": {"agree": 3, "disagree": 0}, "mean_difference": -1.67, "mean_absolute_difference_as_percent_of_the_mean_size": 43.2, "mean_absolute_difference_in_changes_between_members_as_percent_of_their_mean_size": 11.1}}}, {"quantity": "the energy to take up the last ligand from another reagent, in eV", "methods_and_checks": ["A model of a step in thermal atomic layer etching. Materials and reagents are varied systematically, so this pair needn't be a known or workable etch. Each value is the energy of its equation's right side less the left, so a large positive one is a very unfavourable step. What isn't in square brackets is a gas. Each gas is the one written molecule, though some would condense or form dimers, as those of Al and Ga do strongly. Plane-wave PAW DFT, with no zero-point terms. Learned potentials proposed the structures, r²SCAN+rVV10 converged them, and any other method is a single point on those. RPBE has no dispersion term, so can put a state that dispersion binds, as it does a large adsorbed molecule, far too high. This sort missed our check against the temperatures at which chlorosilanes and TiCl₄ begin to etch fluoride powders, which tests only an order. Over 17 cases, the energy of an atom's whole removal from one flat face in r²SCAN+rVV10 put 28 of 38 like pairs (74%) in the measured order, where the mark was 75% and chance gives 50%. Those cases rest on seven slabs, and no other ligand or sort of surface was tested. With two or more ligands on the atom, one search alone can miss a far lower form. "], "members": [{"member": "1", "note": "[surface] + SiBr₄ → [Al with 1 Br] + SiFBr₃.", "r²SCAN+rVV10": -0.17, "HSE06-D3(BJ)": -0.16, "rev-vdW-DF2": -0.1, "RPBE": 0.02, "ωB97M-V": -0.21}, {"member": "2", "note": "[Al with 1 Br] + SiBr₄ → [Al with 2 Br] + SiFBr₃. By a learned potential, the surface with 2 Br on its Al atom and 2 F fewer is metastable by about 0.7 eV.", "r²SCAN+rVV10": 0.35, "HSE06-D3(BJ)": 0.36, "rev-vdW-DF2": 0.42, "RPBE": 0.77, "ωB97M-V": 0.32}, {"member": "3", "note": "[Al with 2 Br] + SiBr₄ → [Al with 3 Br] + SiFBr₃. With 3 Br, 1 Br lies under the surface, and no way there was calculated. So that state's energy isn't that of binding on top. By a learned potential, the surface with 3 Br on its Al atom and 3 F fewer is metastable by about 1.5 eV.", "r²SCAN+rVV10": 1.35, "HSE06-D3(BJ)": 1.13, "rev-vdW-DF2": 1.2, "RPBE": 1.06, "ωB97M-V": 1.21}], "agreement": {"margin": 0.03, "all methods but RPBE": {"on_each_member's_sign": {"agree": 3, "disagree": 0}, "on_each_pair's_order": {"agree": 3, "disagree": 0}}, "all methods": {"on_each_member's_sign": {"agree": 2, "disagree": 0, "too_close_to_tell": 1}, "on_each_pair's_order": {"agree": 3, "disagree": 0}}, "HSE06-D3(BJ) against r²SCAN+rVV10": {"on_each_member's_sign": {"agree": 3, "disagree": 0}, "on_each_pair's_order": {"agree": 3, "disagree": 0}, "mean_difference": -0.0667, "mean_absolute_difference_as_percent_of_the_mean_size": 12.8, "mean_absolute_difference_in_changes_between_members_as_percent_of_their_mean_size": 15.1}, "rev-vdW-DF2 against r²SCAN+rVV10": {"on_each_member's_sign": {"agree": 3, "disagree": 0}, "on_each_pair's_order": {"agree": 3, "disagree": 0}, "mean_difference": -0.00333, "mean_absolute_difference_as_percent_of_the_mean_size": 15.5, "mean_absolute_difference_in_changes_between_members_as_percent_of_their_mean_size": 14.5}, "ωB97M-V against r²SCAN+rVV10": {"on_each_member's_sign": {"agree": 3, "disagree": 0}, "on_each_pair's_order": {"agree": 3, "disagree": 0}, "mean_difference": -0.07, "mean_absolute_difference_as_percent_of_the_mean_size": 11.2, "mean_absolute_difference_in_changes_between_members_as_percent_of_their_mean_size": 7.2}, "RPBE against r²SCAN+rVV10": {"on_each_member's_sign": {"agree": 2, "disagree": 0, "too_close_to_tell": 1}, "on_each_pair's_order": {"agree": 3, "disagree": 0}, "mean_difference": 0.107, "mean_absolute_difference_as_percent_of_the_mean_size": 48.1, "mean_absolute_difference_in_changes_between_members_as_percent_of_their_mean_size": 46.7}}}, {"quantity": "the energy of the whole removal from this site by that reagent, in eV", "methods_and_checks": ["A model of a step in thermal atomic layer etching. Materials and reagents are varied systematically, so this pair needn't be a known or workable etch. Each value is the energy of its equation's right side less the left, so a large positive one is a very unfavourable step. What isn't in square brackets is a gas. Each gas is the one written molecule, though some would condense or form dimers, as those of Al and Ga do strongly. Plane-wave PAW DFT, with no zero-point terms. Learned potentials proposed the structures, r²SCAN+rVV10 converged them, and any other method is a single point on those. RPBE has no dispersion term, so can put a state that dispersion binds, as it does a large adsorbed molecule, far too high. This sort missed our check against the temperatures at which chlorosilanes and TiCl₄ begin to etch fluoride powders, which tests only an order. Over 17 cases, the energy of an atom's whole removal from one flat face in r²SCAN+rVV10 put 28 of 38 like pairs (74%) in the measured order, where the mark was 75% and chance gives 50%. Those cases rest on seven slabs, and no other ligand or sort of surface was tested. With two or more ligands on the atom, one search alone can miss a far lower form. "], "members": [{"member": "1", "note": "[surface] + SiBr₄ → [vacancy] + AlF₂Br + SiFBr₃. In r²SCAN+rVV10 the vacancy can heal by 0.8 eV.", "r²SCAN+rVV10": 5.43, "HSE06-D3(BJ)": 5.04, "rev-vdW-DF2": 4.58, "RPBE": 3.05, "ωB97M-V": 5.2}, {"member": "2", "note": "[surface] + 2 SiBr₄ → [vacancy] + AlFBr₂ + 2 SiFBr₃. In r²SCAN+rVV10 the vacancy can heal by 0.8 eV.", "r²SCAN+rVV10": 5.1, "HSE06-D3(BJ)": 4.76, "rev-vdW-DF2": 4.34, "RPBE": 2.79, "ωB97M-V": 4.89}, {"member": "3", "note": "[surface] + 3 SiBr₄ → [vacancy] + AlBr₃ + 3 SiFBr₃. In r²SCAN+rVV10 the vacancy can heal by 0.8 eV.", "r²SCAN+rVV10": 4.78, "HSE06-D3(BJ)": 4.48, "rev-vdW-DF2": 4.1, "RPBE": 2.54, "ωB97M-V": 4.57}], "agreement": {"margin": 0.03, "all methods but RPBE": {"on_each_member's_sign": {"agree": 3, "disagree": 0}, "on_each_pair's_order": {"agree": 3, "disagree": 0}}, "all methods": {"on_each_member's_sign": {"agree": 3, "disagree": 0}, "on_each_pair's_order": {"agree": 3, "disagree": 0}}, "HSE06-D3(BJ) against r²SCAN+rVV10": {"on_each_member's_sign": {"agree": 3, "disagree": 0}, "on_each_pair's_order": {"agree": 3, "disagree": 0}, "mean_difference": -0.343, "mean_absolute_difference_as_percent_of_the_mean_size": 6.7, "mean_absolute_difference_in_changes_between_members_as_percent_of_their_mean_size": 13.8}, "rev-vdW-DF2 against r²SCAN+rVV10": {"on_each_member's_sign": {"agree": 3, "disagree": 0}, "on_each_pair's_order": {"agree": 3, "disagree": 0}, "mean_difference": -0.763, "mean_absolute_difference_as_percent_of_the_mean_size": 15.0, "mean_absolute_difference_in_changes_between_members_as_percent_of_their_mean_size": 26.2}, "ωB97M-V against r²SCAN+rVV10": {"on_each_member's_sign": {"agree": 3, "disagree": 0}, "on_each_pair's_order": {"agree": 3, "disagree": 0}, "mean_difference": -0.217, "mean_absolute_difference_as_percent_of_the_mean_size": 4.2, "mean_absolute_difference_in_changes_between_members_as_percent_of_their_mean_size": 3.1}, "RPBE against r²SCAN+rVV10": {"on_each_member's_sign": {"agree": 3, "disagree": 0}, "on_each_pair's_order": {"agree": 3, "disagree": 0}, "mean_difference": -2.31, "mean_absolute_difference_as_percent_of_the_mean_size": 45.3, "mean_absolute_difference_in_changes_between_members_as_percent_of_their_mean_size": 21.5}}}]}